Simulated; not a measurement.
{"formula": "CuZn2AlS4", "space_group": "I-42m", "property": "point defect", "of": {"defect": "Dy on Cu's site"}, "method": {"name": "r²SCAN supercell at one k-point, searched from several starting structures in PBEsol, corrected for its size, and set against HSE06's band edges, with the 4f electrons of Dy held in the core, as many as Dy³⁺ has", "program": "VASP 6.6.1, with our DFT code for the band edges and the permittivity, and pydefect 0.10.1 for the correction", "known_error": "This sort of defect wasn't checked systematically, but donors' levels deeper than 0.1 eV were 0.4 eV from measured ones on average, and anion vacancies' 0.6 eV; any level at which the 4f shell of Dy gains or loses an electron is missing, and so is any charge that needs one; formation energies were 0.5 eV off for Schottky and Frenkel pairs, nearly all in halides, and a like calculation of neutral oxygen vacancies was 0.8 eV off."}, "notes": ["The 4f electrons of Dy are held in the core, so any band edge, level or trapping that they would bring is left out.", "The remaining notes are on the crystal's structure and ground state.", "r²SCAN puts Cu's and Ag's filled d levels too high, so such a compound's gap is typically 0.6 to 1.1 eV too narrow, and can close."], "caution": "Some of these results are doubtful; see the notes after them.", "structure": {"cell": {"a": 5.343, "c": 10.63}, "sites": [["Cu", "2a", 0, 0, 0], ["Zn", "4d", 0, 0.5, 0.25], ["Al", "2b", 0, 0, 0.5], ["S", "8i", 0.2463, 0.2463, 0.3786]], "relaxed_in": "r²SCAN", "starting_structure": "a calculated one, made by putting other elements into a structure from the Materials Project or the Crystallography Open Database and relaxing it with the learned potential PET-OMat"}, "values": {"host_band_gap_eV": 3.08, "stable_charges": [2, 0], "further_charges_may_be_stable": true, "transition_levels": [{"charges": "+2/0", "above_valence_band_eV": 2.21, "below_conduction_band_eV": 0.87}], "formation_energy_with_fermi_level_at_valence_band_top_eV": {"+2": -0.09, "+1": 2.14, "0": 4.33, "-1": 7.57, "-2": 10.56}, "formation_energy_with_fermi_level_in_mid_gap_eV": 3.0, "growth_for_these_energies": {"favours_the_defect": "most", "chemical_potentials_from_elements_at_0_K_eV": {"Dy": -4.09, "Cu": 0.0}, "in_equilibrium_with": ["elemental Cu", "solid ZnS from the Materials Project", "solid Dy₃AlS₆ (structure by analogy)", "solid ZnAl₂S₄ from the Materials Project"]}, "capture_of_a_carrier": {"charge_before": 0, "captures": "hole", "zero_phonon_line_eV": 2.19, "relaxation_energy_eV": 0.92, "mean_phonon_energy_meV": 26, "huang_rhys_factor": null, "classical_barrier_to_nonradiative_capture_eV": 0.44, "emission_peak_if_radiative_eV": 1.27, "emission_width_at_300_K_eV": 0.53}}, "ground_state": {"method": "r²SCAN", "program": "our DFT code", "energy_above_hull_meV_per_atom": 1, "magnetic_order": "none"}, "notes_on_the_results": {"notes": ["Charges from +2 to −4 were calculated, in a supercell of 48 atoms whose images lie 10.0 Å apart. There, at one mean-value k-point, away from Γ, VASP relaxed 26 defect structures with PBEsol, and then, with r²SCAN, the best at each charge that the defect held. A relaxation stops, often at its first step in the second functional, once it is predicted to gain under 4 meV more in the first or 8 meV in the second, and that gain is counted. One that runs out of steps may have up to 50 meV left. The size correction (after Kumagai and Oba) uses a static permittivity of 8.3.", "Aligned by the mean electrostatic potential, HSE06's valence-band top lies 0.75 eV below r²SCAN's, and its conduction-band bottom 0.12 eV above r²SCAN's, whose gap is 2.21 eV with the supercell's settings. Unless it is said below, a deep level stays put while those edges move, so its depth changes by that edge's shift.", "The level (+2/0) takes more than one electron at once, but there the charge +1 lies 0.02 eV higher, so near that a negative U isn't shown. No negative state was found to be stable in the gap (though the crossing (0/−2) lies only 0.03 eV inside the conduction band).", "At a charge of +2, it has 4 S at 2.56 Å, where Cu had 4 S at 2.31 Å. At a charge of 0, it has 4 S at 2.56 to 2.69 Å and 1 Zn at 2.82 Å, where Cu had 4 S at 2.31 Å, and lies 0.3 Å off the site, and one Zn atom has moved 1.1 Å towards the defect's site.", "At a charge of −2 it or the atoms near it can rearrange, but the best such structure that was found misses being stable by 0.07 eV where it comes nearest: it has 4 S at 2.57 to 2.69 Å and 3 Zn at 2.80 to 3.11 Å, where Cu had 4 S at 2.31 Å, and lies 0.3 Å off the site, and one Zn atom has moved 1.1 Å towards the defect's site.", "At a charge of 0 the defect can capture a hole from the valence-band top, which frees 2.19 eV. The atoms then move, by 11.1 amu^½ Å in mass-weighted distance, and give 0.92 eV to phonons, so the emission peaks at 1.27 eV. Of that relaxation, 0.09 eV is the correction for the cell's size, mostly for the ions' polarisation beyond it. The motion and its forces are only those within the cell. By the forces that set off that motion, the phonons' mean energy is 26 meV, and so the Huang–Rhys factor is 35. That makes the band 0.36 eV wide at half its height in the cold, and 0.53 eV at 300 K. The two states' parabolas cross 0.44 eV up, which is the classical barrier to capture without light. Any error in HSE06's gap passes into these energies. This capture is at the level (+1/0), 2.19 eV above the valence-band top and 0.89 eV below the conduction-band bottom. That isn't among the levels above, since the state at a charge of +1 misses being stable by 0.02 eV where it comes nearest. In that state, with one unpaired electron and 57% of the atoms' spin on one Dy, it has 4 S at 2.58 to 2.76 Å, where Cu had 4 S at 2.31 Å, and lies 0.5 Å off the site. Stiff modes rule the phonons' mean energy, and far softer ones the atoms' motion, so that Huang–Rhys factor can't be trusted. This isn't the light of a transition within Dy's own d or f shells, which wasn't calculated. In our tests in GaN, this method's emission peaks were 0.15 to 0.9 eV too low.", "Where this defect's charge is −1, −2 or −3, an atom has left its site, or a carrier lies some way off, so the defect has no clear centre. The size correction's point charge is then put at whichever of several places, among the defect's parts, makes the correction largest. One point charge describes so extended a defect only roughly, so those energies and their levels are less sure.", "With the Fermi level at the valence-band top, the formation energy is 14.58 eV at a charge of −3 and 18.30 eV at −4. By these runs those charges are never stable, and in a larger cell the defect may not keep them.", "With the Fermi level less than 0.04 eV above the valence-band top its energy is below zero, so it would form until it had pushed the Fermi level back.", "Only the nearest neighbours are listed, so longer bonds may be left out. HSE06 often makes so wide a gap too narrow, by a few tenths of an eV or, in the widest, by over 2 eV, so levels may lie further from one edge or both than is given, and one just inside the true gap may be missed. The edges' error also passes into the formation energies of charged states, and of those with a shallow or localised carrier."]}, "run_times": {"this_property": ["Our DFT code, r²SCAN single point (8 atoms, 75 k-points): 4 s on 4 vCPUs (AMD EPYC).", "Our DFT code, HSE06 single point (8 atoms, 75 k-points): 24 s on 16 vCPUs (AMD EPYC).", "Our DFT code, r²SCAN single point with band energies (8 atoms, 147 k-points, bands at 4 k-points): 7 s on 4 vCPUs (AMD EPYC).", "Our DFT code, r²SCAN DFPT Γ-point phonons, permittivity and Born charges with their ground state (8 atoms, 5×5×5 k-mesh, further k-points of its own for the field's response): 45 s on 4 vCPUs (AMD EPYC 9R45).", "pydefect, finite-size charge corrections, 29 runs: 2 to 3 s each on 4 vCPUs, summing to 61 s.", "Its runs, timed or not, include those on the perfect crystal, and any on an element, but not those behind its hull of competing phases."]}}